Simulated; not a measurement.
{"formula": "YbB2O4", "space_group": "Pbcn", "property": "relaxed structure and formation energy", "method": {"name": "r²SCAN", "program": "our DFT code", "known_error": "On oxides and halides in our tests, it missed measured formation enthalpies by 0.07 eV per atom and volumes by 1% on average. Its competing phases and elements may have used any of our builds. Put on one zero, their energies agreed within 0.13 meV per atom in nine of ten, but about one magnetic run in fifty ended in another state."}, "notes": ["A learned potential took the relaxation's first steps, and DFT finished it. No distortion of lower symmetry was looked for, except any that an order of spins or orbitals brings, so the crystal may be unstable against one.", "The values with spin–orbit coupling rest on a further run, with no atom moved. All the others leave it out. In our tests on six compounds, our DFT code and VASP differed by 0.01 eV per atom on average in the coupling's effect on the formation energy.", "The hull is built from a list of measured and predicted phases of these elements, in the same method. Most of those were relaxed by a learned potential and then loosely by DFT, which in a few left the potential's cell as it was.", "A label such as O1 counts that element's sites, in the structure's order.", "The formation energy is relative to fcc Yb, α-rhombohedral B and O₂ molecules.", "Our list of phases has no other structure of this formula, so none was compared.", "r²SCAN binds trivalent Yb too weakly, by about 0.6 eV for each Yb atom beyond its usual error, and divalent YbCl₂ by 0.4, in our tests against measurement."], "caution": "Some of these results are doubtful; see the notes after them.", "values": {"formation_energy_eV_per_atom": -2.846, "energy_above_hull_meV_per_atom": 30, "cohesive_energy_eV_per_atom": 6.53, "band_gap_eV": 0.0, "states_at_fermi_level_per_eV_per_atom": 0.09, "unenhanced_sommerfeld_coefficient_mJ_per_K2_per_mol_of_atoms": 0.22, "density_g_per_cm3": 5.5, "volume_Å3_per_atom": 11.16, "magnetic_order": "none", "formation_energy_with_spin_orbit_eV_per_atom": -2.83, "band_gap_with_spin_orbit_eV": 0.0, "states_at_fermi_level_with_spin_orbit_per_eV_per_atom": null, "dimensions_of_bonding": 3, "is_polar": false, "nearest_neighbours_Å": {"B–O": 1.33, "Yb–O": 2.36}, "neighbours": {"Yb": "8 O at 2.36 to 2.74 Å", "B": "3 O (1 at 1.33, 1 at 1.39 and 1 at 1.40 Å)", "O1": "1 B at 1.33 Å and 3 Yb (1 at 2.36, 1 at 2.40 and 1 at 2.74 Å)", "O2": "2 B at 1.39 and 1.40 Å (130° apart) and 1 Yb at 2.56 Å"}, "shortest_distances_of_other_pairs_Å": {"Yb–B": 3.05, "Yb–Yb": 3.68}, "lowest_mixture_of_other_formulas": [{"formula": "YbBO3", "space_group": "C2/c", "share_of_atoms": 0.544, "formation_energy_eV_per_atom": -3.151, "structure_is_by_analogy": true}, {"formula": "YbB4O7", "space_group": "Pmn2_1", "share_of_atoms": 0.408, "formation_energy_eV_per_atom": -2.756, "structure_is_from": "the Materials Project"}, {"formula": "B6O", "space_group": "R-3m", "share_of_atoms": 0.048, "formation_energy_eV_per_atom": -0.753, "structure_is_from": "the Materials Project"}], "energy_above_that_mixture_meV_per_atom": 30}, "structure": {"cell": {"a": 11.636, "b": 4.292, "c": 6.257}, "sites": [["Yb", "4c", 0, 0.2254, 0.25], ["B", "8d", 0.1927, 0.3277, 0.6281], ["O", "8d", 0.0867, 0.2268, 0.5917], ["O", "8d", 0.2082, 0.3497, 0.1508]], "relaxed_in": "r²SCAN", "before_relaxation": {"source": "a guess, made by putting other elements into another crystal's structure, and relaxing or resizing it with learned potentials", "space_group": "Pbcn", "cell": {"a": 11.571, "b": 4.27, "c": 6.292}, "sites": [["Yb", "4c", 0, 0.2284, 0.25], ["B", "8d", 0.1921, 0.3288, 0.6296], ["O", "8d", 0.0857, 0.2272, 0.5917], ["O", "8d", 0.2079, 0.3474, 0.1543]]}}, "notes_on_the_results": {"notes": ["The states at the Fermi level are averaged over about 0.1 eV. Its bands overlap so little that this average may be what gives it most of them, so they and the Sommerfeld coefficient are only rough.", "Through its 8 O, Yb shares edges with 6 Yb and 2 B, and corners with 6 B. Through its 3 O, B shares an edge with 1 Yb, and corners with 3 Yb and 2 B (B–O–B 130°).", "The relaxed crystal is itself among the listed phases, one built by analogy with a form of EuB₂O₄.", "No moments survive from a start with parallel spins.", "Any gap is under 0.05 eV, as the valence and conduction bands touch or nearly do. r²SCAN puts ytterbium's filled 4f states too high, which often closes a gap. In that functional the crystal's electrons nearly fill whole bands, so the real one may well be a semiconductor.", "With spin–orbit coupling it has no gap, as the valence and conduction bands touch. Without it there is none, as they touch.", "No value is given for the states at the Fermi level with spin–orbit coupling, since the states vary too steeply with energy there for an average to describe them."]}, "run_times": {"relaxation_and_ground_state": ["The learned potential PET-MAD, first guess at the structure, which DFT may not use (28 atoms): 12 s on 4 vCPUs (AMD EPYC).", "Our DFT code, r²SCAN single point, 2 runs (28 atoms): 21 s (60 k-points, light settings) and 42 s (30 k-points, spin-polarised) on 4 vCPUs (Intel Xeon).", "Our DFT code, r²SCAN single point, 2 runs (28 atoms): 9 s (60 k-points, spin-polarised, light settings) and 16 s (288 k-points) on 16 vCPUs.", "Our DFT code, r²SCAN relaxation (28 atoms, 120 k-points, 7 steps): 35 s on 16 vCPUs (Intel Xeon).", "Our DFT code, r²SCAN single point with band energies, 3 runs (28 atoms, 140 k-points): from 19 s (bands at 15 k-points) to 55 s (bands at 412 k-points) on 16 vCPUs, summing to 97 s.", "Our DFT code, r²SCAN single point with density of states (28 atoms, 64 k-points, 512-point k-mesh for the density of states): 48 s on 16 vCPUs (Intel Xeon).", "Our DFT code, r²SCAN+SOC single point with density of states (28 atoms, 64 k-points, 512-point k-mesh for the density of states): 4.2 min on 16 vCPUs (AMD EPYC).", "Our DFT code, r²SCAN+SOC single point with band energies (28 atoms, 64 k-points, bands at 15 k-points): 32 s on 16 vCPUs (Intel Xeon).", "Together these used 2.2 vCPU-hours."]}}